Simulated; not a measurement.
{"formula": "Cs2CuCdCl6", "space_group": "I4/mmm", "property": "effective masses", "method": {"name": "r²SCAN+rVV10 without spin–orbit coupling or phonons, as the bare bands' conductivity masses, averaged over each edge's carriers at 300 K", "program": "The DFT code and BoltzTraP2 26.3.1"}, "notes": ["A carrier's mass is the harmonic mean over directions.", "The distance to the next band is the least at one k-point, among the states within 0.1 eV of the edge.", "The masses are averaged over magnetic domains.", "The moments are held in their order, which a real crystal may have lost at 300 K. Another order, even of nearly the same energy, can halve or double a heavy mass.", "Values are capped at 50 mₑ. A heavier mass is only rough, and the interpolation's noise can make it far too light.", "The remaining notes are on the crystal's structure and ground state.", "Without a U, the gap in r²SCAN+rVV10 of a compound with moments on an open d shell can be several times too narrow.", "r²SCAN+rVV10 can choose the wrong magnetic order, or give one to a crystal that really has none."], "caution": "Some of these results are doubtful; see the notes after them.", "values": {"electron_mass_mₑ": 3.8, "electron_masses_by_direction_mₑ": {"in the ab plane": 2.6, "along c": "over 50"}, "electron_density_of_states_mass_mₑ": 7.0, "effective_density_of_conduction_states_at_300_K_per_cm3": 4.6e+20, "distance_to_the_next_conduction_band_of_its_spin_eV": 2.46, "hole_mass_mₑ": 1.1, "hole_masses_by_direction_mₑ": {"in the ab plane": 1.1, "along c": 1.0}, "hole_density_of_states_mass_mₑ": 1.3, "effective_density_of_valence_states_at_300_K_per_cm3": 3.9e+19, "distance_to_the_next_valence_band_of_its_spin_eV": 0.26}, "structure": {"cell": {"a": 7.106, "c": 10.616}, "sites": [["Cs", "4d", 0, 0.5, 0.25], ["Cu", "2a", 0, 0, 0], ["Cd", "2b", 0, 0, 0.5], ["Cl", "4e", 0, 0, 0.268], ["Cl", "8h", 0.2292, 0.2292, 0]], "relaxed_in": "r²SCAN+rVV10", "starting_structure": "a calculated one from the Alexandria database"}, "ground_state": {"method": "r²SCAN+rVV10", "program": "dft", "energy_above_hull_meV_per_atom": 15, "magnetic_order": "antiferromagnetic"}, "notes_on_the_results": {"notes": ["Electrons: 2.57 mₑ in the ab plane and 74 along c, with a harmonic mean of 3.79. Their density-of-states mass, with all bands and valleys, is 6.97 mₑ. At the edge's own wavevector, the next band of its spin lies 3.52 eV higher. Among the states within 0.1 eV of the edge, that vertical distance falls to about 2.46 eV.", "The gap of these bands, 0.78 eV, is well under HSE06's, 2.37, but HSE06 can overstate the gaps of such compounds, so either may be the nearer.", "The magnetic cell is twice as large as the crystal's primitive cell. That folds the bands, so the next band can be the same one, brought from another wavevector."], "on_the_method": {"known_error": "We have no test on magnets or on bands as narrow as its electrons', whose masses depend strongly on the functional, and whose real carriers often hop as small polarons."}}, "run_times": {"this_property": ["r²SCAN+rVV10 single point with band energies, 6 runs (20 atoms, 72 k-points, spin-polarised): from 17 s (bands at 1 k-point) to 2.5 min (bands at 257 k-points) on 16 vCPUs, summing to 8.6 min.", "BoltzTraP2, band interpolation and Boltzmann transport (20 atoms, 6 bands, 411 irreducible k-points): 4 s on 4 vCPUs (Intel Xeon).", "Together these used 2.3 vCPU-hours."]}}